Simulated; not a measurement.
{"formula": "Co2N", "space_group": "Cmmm", "property": "magnetic ground state among collinear orders", "method": {"name": "r²SCAN", "program": "dft", "known_error": "On metals of V to Ni other than oxides and halides in our tests, it told rightly whether a magnet has a net moment or is an antiferromagnet in 82 of 96, made strong magnets' net moments 14% too large on average, and gave moments to 13 of 22 that have no magnetic order. Its competing phases and elements may have used any of our builds. Put on one zero, their energies agreed within 0.13 meV per atom in nine of ten, but about one magnetic run in fifty ended in another state."}, "notes": ["The moments are spins alone, and a site's is that within a sphere whose radius is about 0.4 of its atom's shortest bond.", "A label such as Co2 counts that element's sites, in the structure's order.", "A real form can lie above another if it is made at high pressure or temperature. DFT can also misrank two forms, as r²SCAN puts rutile above anatase, and hcp Co above bcc.", "Plain r²SCAN's moments in the antiferromagnetic metals that we tested were about right where the measured ones are large, but 1 to 2 μB too high where those are about 2 μB or less. Plain r²SCAN also gives moments, small or large, to many metals that have no magnetic order.", "r²SCAN puts the magnetic metals Cr, Fe and Co too low in energy beside many of their compounds, so this crystal's energy above the hull may be too high."], "caution": "Some of these results are doubtful; see the notes after them.", "values": {"magnetic_order": "antiferromagnetic", "kind_of_order_is_decided_in_this_method": true, "net_moment_μB_per_formula_unit": 0.0, "site_moments_μB": {"Co2": [1.63, -1.63]}, "list_of_orders": [{"order": "spins opposed in 5/9 of the Co–Co pairs at 2.67 Å, none at 3.21 Å, all at 3.68 Å and none at 3.86 Å (1.1 μB on Co)", "energy_meV_per_magnetic_atom": -78}, {"order": "the ground state's order (spins opposed in all of the Co–Co pairs at 2.67 Å, all at 3.21 Å, all at 3.68 Å and all at 3.86 Å)", "energy_meV_per_magnetic_atom": -65}, {"order": "spins opposed in 5/9 of the Co–Co pairs at 2.67 Å, none at 3.21 Å, all at 3.68 Å and all at 3.86 Å (1.0 μB on Co)", "energy_meV_per_magnetic_atom": -61}, {"order": "spins opposed in 5/9 of the Co–Co pairs at 2.67 Å, all at 3.21 Å, all at 3.68 Å and all at 3.86 Å (1.1 μB on Co)", "energy_meV_per_magnetic_atom": -29}, {"order": "parallel spins (0.5 μB on Co)", "energy_meV_per_magnetic_atom": 0}]}, "structure": {"cell": {"a": 6.13, "b": 6.546, "c": 2.795}, "sites": [["Co", "4g", 0.2942, 0, 0], ["Co", "4j", 0, 0.2135, 0.5], ["N", "2a", 0, 0, 0], ["N", "2c", 0.5, 0, 0.5]], "relaxed_in": "r²SCAN", "starting_structure": "a calculated one from the Open Quantum Materials Database"}, "ground_state": {"method": "r²SCAN", "program": "dft", "energy_above_hull_meV_per_atom": 204}, "notes_on_the_results": {"notes": ["By their coarse meshes of k-points, the list's energies can be several meV off.", "The crystal's relaxation began in space group P4_2/mnm with 6 atoms in the primitive cell, and didn't keep that symmetry.", "Another structure of this formula, a measured one (COD 1528414) in space group Pnnm, lies 7 meV per atom below the crystal.", "Spins are opposed in 1/3 of the Co2–Co2 pairs at 2.80 Å and in all at 3.10 Å. The spins form alternating (110) layers, 1.9 to 2.6 Å apart. In the usual tetragonal axes of the undistorted crystal, they are (100) layers. The pairs that N bridges at over 140° are Co–N–Co at 3.75 Å (180°) and 3.95 Å (180°), all opposed.", "This is the lowest state found from 26 collinear starts. The list's distances and energies, per magnetic atom, are from rougher runs with fewer k-points, on one structure from earlier in the search, far from the final one. With the two compared states relaxed and with the full k-points, this state lies 55 meV per magnetic atom below parallel spins. The order that is lowest in the list ends 4.5 meV per magnetic atom above this one. The list leaves out further states, from +10.4 up. The atoms that count as magnetic here are half of the Co."]}}